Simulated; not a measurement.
{"formula": "Au5Sn", "space_group": "R32", "property": "surface energy and work function", "of": {"face": "(1 1 -2 0)", "terminations": ["3 Au, with Au2Sn at 0.85 Å beneath it as cut", "Au2Sn, with 3 Au at 0.86 Å beneath it as cut"]}, "method": {"name": "r²SCAN on a slab", "program": "dft", "known_error": "In our r²SCAN tests, work functions were 0.2 eV too low on average and up to 0.7 (37 faces of 16 crystals), and five elements' mean surface energies within 21% of measurement; compounds' are untested."}, "notes": ["The surface stress is rough: in our test on one face of a metal, it went from 0.8 to 1.9 N/m with the mesh and the thickness.", "The cut breaks 27.9 Au–Au (2.92 to 2.99 Å) and 14.0 Au–Sn (2.96 to 2.97 Å) bonds per nm², for the two new faces together.", "The slab's two sides differ, so its energy and stress are their means, and any pair of numbers is in the order of the terminations.", "The slab is bare and stoichiometric. A learned potential (PET-OMat) chose its cut and starting positions, from which r²SCAN relaxed it, with its middle held. A reconstruction may have been missed, and no other thickness was tried.", "The values leave out spin–orbit coupling."], "values": {"mean_surface_energy_J_per_m2": 0.63, "work_function_eV": [5.04, 4.8], "mean_tensile_surface_stress_averaged_over_directions_N_per_m": 2.3, "outer_atoms_move_out_from_slab_middle_A": [{"Au": -0.25}, {"Au": -0.18, "Sn": -0.02}]}, "structure": {"cell": {"a": 5.133, "c": 14.513}, "sites": [["Au", "6c", 0, 0, 0.1698], ["Au", "9d", 0.6715, 0, 0], ["Sn", "3b", 0, 0, 0.5]], "relaxed_in": "r²SCAN", "starting_structure": "a measured one from the Crystallography Open Database", "slab": {"atoms": 30, "thickness_A": 12.8, "surface_cell": {"a": 5.67, "b": 7.65, "gamma": 82.3}}}, "ground_state": {"method": "r²SCAN", "program": "dft", "energy_above_hull_meV_per_atom": 35, "magnetic_order": "none"}, "run_times": {"this_property": ["The learned potential PET-OMat, first guess at the structure, which DFT may not use (6 atoms): 10 s on 4 vCPUs (AMD EPYC).", "The learned potential PET-OMat, screening and relaxations of candidate slabs, 3 runs (at most 112 atoms): from 43 s (1 face) to 5.7 min (14 faces) on 16 vCPUs, summing to 7.4 min.", "r²SCAN relaxation in a fixed cell, 4 runs (cell with vacuum): from 50 s (18 atoms, 64 k-points, 4 steps) to 1.7 h (48 atoms, 32 k-points, 20 steps) on 16 vCPUs (AMD EPYC), summing to 1.9 h.", "r²SCAN single point, 6 runs: from 34 s (18 atoms, 121 k-points, cell with vacuum) to 10 min (48 atoms, 66 k-points, cell with vacuum) on 16 vCPUs (AMD EPYC), summing to 19 min.", "r²SCAN single point, 2 runs (6 atoms): 51 s (1,694 k-points) and 1.7 min (1,760 k-points) on 4 vCPUs (AMD EPYC).", "Together these used 38 vCPU-hours.", "These runs were for 4 cuts of its faces together."]}}